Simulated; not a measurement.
{"formula": "MnSiS4", "space_group": "C2/m", "property": "Bader charges", "method": {"name": "r²SCAN+rVV10, with Bader's analysis of the density", "program": "our DFT code", "known_error": "In our tests on over 100 crystals, our DFT code's and VASP's mean charges of an element differed by 0.01 e in the median, and by about 0.3 e at most, in perchlorates, where our DFT code's match a calculation with all the electrons."}, "notes": ["Sites are numbered by element in the order of the structure's list, and are given only where an element's atoms differ by 0.05 e or more.", "A Bader charge is not an oxidation state: in a salt it's usually smaller, and in an alloy it also counts how the atoms share the space.", "Our own script averages the atoms' charges, and gives any maximum of the density on a bond between two like atoms of a non-metal or metalloid to those atoms.", "The remaining notes are on the crystal's structure and ground state.", "Without a U, the gap in r²SCAN+rVV10 of a compound with moments on an open d shell can be several times too narrow.", "r²SCAN+rVV10 can choose the wrong magnetic order, or give one to a crystal that really has none."], "structure": {"cell": {"a": 12.881, "b": 3.308, "c": 5.762, "beta": 116.46}, "sites": [["Mn", "2a", 0, 0, 0], ["Si", "2d", 0, 0.5, 0.5], ["S", "4i", 0.1133, 0, 0.4501], ["S", "4i", 0.3867, 0, 0.0608]], "relaxed_in": "r²SCAN+rVV10", "starting_structure": "a calculated one from the Alexandria database"}, "values": {"mean_charges_e": {"Mn": 1.34, "Si": 2.54, "S": -0.97}, "charges_of_unlike_sites_e": {"S1": -1.07, "S2": -0.87}, "mean_basin_volumes_Å3": {"Mn": 8.9, "Si": 5.3, "S": 23.9}}, "ground_state": {"method": "r²SCAN+rVV10", "program": "our DFT code", "energy_above_hull_meV_per_atom": 40, "magnetic_order": "antiferromagnetic"}, "run_times": {"this_property": ["Our DFT code, r²SCAN+rVV10 single point with Bader charges (12 atoms, 216 k-points, spin-polarised): 32 s on 16 vCPUs (AMD EPYC)."]}}